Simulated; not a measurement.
{"formula": "SrSi7P10", "space_group": "P1", "property": "lattice thermal conductivity", "of": {"temperature_K": 600}, "method": {"name": "the phonons' Boltzmann equation with three-phonon, four-phonon and isotope scattering, and wave-like tunnelling between branches, on forces from r²SCAN", "program": "The DFT code, phono3py 4.13 and FourPhonon 1.3, with our own scripts for the force constants", "known_error": "In our test of r²SCAN near 300 K on 44 crystals that are bonded in three dimensions, it lay typically 13% above single crystals' measured values and 50% above polycrystals', and one in ten was off by a factor of 2."}, "notes": ["The crystal is taken as perfectly ordered, and any mixing of its elements on one kind of site, as in a solid solution, would usually lower the conductivity, and greatly if their masses differ widely.", "The conductivity is a mean over directions, for the perfect lattice as it is at 0 K, whether or not that survives to this temperature.", "The force constants were fitted to the forces in 296 randomly displaced supercells, with Born charges found by perturbation theory with r²SCAN.", "The strongest bonds set the cubic forces' share, which says little of a loosely held atom.", "The carriers' medians are weighted by the heat that each mode carries, and that of the free path needn't be the product of the other two. These medians follow whichever modes still carry the heat, so more scattering can raise them.", "Branches are counted from the lowest at each wavevector.", "The phonons' mesh has 441 wavevectors, and a listed mode's share of the heat is that of all its equivalent wavevectors together. The modes nearest Γ also stand for the longer waves that the mesh misses, so their shares, and those of the lowest frequencies, depend on the mesh. The four-phonon rates are sampled at random, so the lifetime and share of a mode that is scattered mostly that way can be far off.", "Tunnelling between branches is in the conductivity, and is left out of the shares of the heat and of the medians.", "The grains' walls are taken to scatter every phonon. The values by axis within one grain have the bulk crystal's tunnelling.", "Wavevectors q are in the reciprocal axes of the conventional cell."], "values": {"conductivity_W_per_m_K": 1.1, "conductivity_by_axis_W_per_m_K": {"a": 1.2, "b": 1.1, "c": 1.0}, "principal_conductivities_W_per_m_K": [0.97, 1.1, 1.3], "isotopically_pure_conductivity_W_per_m_K": 1.1, "conductivity_in_100_nm_grains_W_per_m_K": 1.0, "conductivity_by_axis_within_one_100_nm_grain_W_per_m_K": {"a": 1.1, "b": 0.97, "c": 0.91}, "frequency_below_which_heat_is_carried_in_100_nm_grains_cm-1": {"50%": 115, "90%": 322}, "percent_of_heat_by_the_lowest_three_branches_in_100_nm_grains": 30, "lattice_thermal_diffusivity_mm2_per_s": 0.57, "isochoric_heat_capacity_MJ_per_m3_K": 1.93, "heat_carriers": {"median_free_path_nm": 2.8, "median_speed_km_per_s": 1.9, "median_lifetime_ps": 1.9, "percent_of_heat_capacity_that_carries_half_the_heat": 2.6}, "frequency_below_which_heat_is_carried_cm-1": {"50%": 90, "90%": 305}, "percent_of_heat_by_frequency_cm-1": {"0 to 50": 37, "50 to 100": 16, "100 to 150": 10, "150 to 200": 12, "200 to 250": 13, "250 to 300": 1, "300 to 350": 5, "350 to 400": 2, "over 400": 4}, "percent_of_heat_by_branch": {"1": 17, "2": 13, "3": 8, "4": 6, "5": 6, "6": 5, "7 to 54": 45}, "modes_that_carry_the_most_heat": [{"branch": 1, "at": "q = (1/9, 0, 0)", "equivalent_wavevectors": 2, "frequency_cm-1": 22, "speed_km_per_s": 4.1, "lifetime_ps": 17, "percent_of_heat": 3.5}, {"branch": 2, "at": "q = (0, 0, 1/7)", "equivalent_wavevectors": 2, "frequency_cm-1": 25, "speed_km_per_s": 3.9, "lifetime_ps": 18, "percent_of_heat": 3.3}, {"branch": 1, "at": "q = (1/9, −1/7, 0)", "equivalent_wavevectors": 2, "frequency_cm-1": 24, "speed_km_per_s": 3.9, "lifetime_ps": 15, "percent_of_heat": 2.9}, {"branch": 3, "at": "q = (0, 0, 1/7)", "equivalent_wavevectors": 2, "frequency_cm-1": 39, "speed_km_per_s": 5.8, "lifetime_ps": 6.8, "percent_of_heat": 2.7}, {"branch": 2, "at": "q = (0, 1/7, 0)", "equivalent_wavevectors": 2, "frequency_cm-1": 25, "speed_km_per_s": 3.5, "lifetime_ps": 15, "percent_of_heat": 2.3}, {"branch": 1, "at": "q = (1/9, 0, −1/7)", "equivalent_wavevectors": 2, "frequency_cm-1": 27, "speed_km_per_s": 4.0, "lifetime_ps": 10, "percent_of_heat": 1.9}, {"branch": 1, "at": "q = (0, 0, 1/7)", "equivalent_wavevectors": 2, "frequency_cm-1": 17, "speed_km_per_s": 3.1, "lifetime_ps": 14, "percent_of_heat": 1.7}, {"branch": 2, "at": "q = (0, 1/7, −1/7)", "equivalent_wavevectors": 2, "frequency_cm-1": 30, "speed_km_per_s": 3.8, "lifetime_ps": 8.7, "percent_of_heat": 1.6}], "heat_capacity_weighted_anharmonic_linewidth_percent_of_frequency": 3.5, "that_linewidth_without_four_phonon_scattering_percent": 2.2, "cubic_forces_at_classical_thermal_displacements_percent_of_harmonic": 21, "four_phonon_percent_of_heat_carrying_phonons_scattering": 21, "tunnelling_percent_of_conductivity": 33}, "structure": {"cell": {"a": 6.185, "b": 8.095, "c": 8.193, "alpha": 106.77, "beta": 99.14, "gamma": 105.19}, "sites": [["Sr", "1a", -0.0001, 0.0031, 0.0009], ["Si", "1a", 0.0431, 0.8233, 0.4481], ["Si", "1a", 0.2342, 0.5837, 0.0865], ["Si", "1a", 0.4197, 0.2963, 0.7406], ["Si", "1a", 0.4875, 0.6384, 0.5226], ["Si", "1a", 0.5702, 0.0096, 0.363], ["Si", "1a", 0.6662, 0.3803, 0.1713], ["Si", "1a", 0.9501, 0.4617, 0.6196], ["P", "1a", 0.1027, 0.3513, 0.8182], ["P", "1a", 0.2136, 0.7252, 0.6468], ["P", "1a", 0.28, 0.092, 0.4569], ["P", "1a", 0.3508, 0.4269, 0.2509], ["P", "1a", 0.443, 0.8462, 0.081], ["P", "1a", 0.5452, 0.1608, 0.9139], ["P", "1a", 0.6722, 0.5546, 0.7285], ["P", "1a", 0.7579, 0.9046, 0.5586], ["P", "1a", 0.8392, 0.2518, 0.3473], ["P", "1a", 0.9161, 0.6389, 0.1644]], "relaxed_in": "r²SCAN", "starting_structure": "a calculated one from the Open Quantum Materials Database"}, "ground_state": {"method": "r²SCAN", "program": "dft", "energy_above_hull_meV_per_atom": 0, "magnetic_order": "none"}, "notes_on_the_results": {"notes": ["The direction of the lowest principal value lies 35° from the normal to a and b.", "The conductivity would be 23% higher without four-phonon scattering, and unchanged in the relaxation-time approximation.", "Our own correction for the longest sound waves, which phono3py's mesh samples poorly, gives 9% of the conductivity.", "Tunnelling isn't calculated again for the mean values without four-phonon scattering, with one isotope of each element and in grains, but is held at 0.36 W/(m K).", "By the fitted force constants, the lowest optical mode at Γ is 50 cm⁻¹, with 83% of its kinetic energy on Sr; and the lowest mode of the waves that double the cell, at q = (0, 0, 1/2), is 42 cm⁻¹, moving the atoms mostly along a, with 73% of its kinetic energy on Sr and 17% on P.", "A separate calculation of its harmonic spectrum, by frozen waves, found no imaginary mode at its own wavevectors.", "The remaining notes are on the crystal's structure and ground state.", "At its size, the gap in r²SCAN is typically 20 to 40% too narrow, by our tests, and can be under half the real one."]}, "run_times": {"this_property": ["Drawing of randomly displaced supercells: 5 s on 4 vCPUs (Intel Xeon).", "r²SCAN single point, 282 runs: from 7 s (72 atoms, 4 k-points) to 34 s (90 atoms, 4 k-points) on 16 vCPUs (AMD EPYC), summing to 65 min.", "r²SCAN single point, 18 runs (54 atoms, 4 k-points): 15 to 19 s each on 4 vCPUs (AMD EPYC), summing to 5.2 min.", "r²SCAN DFPT permittivity and Born charges with their ground state (18 atoms, 80 k-points, further k-points of its own for the field's response): 1.7 min on 16 vCPUs (AMD EPYC).", "phono3py and FourPhonon, phonon Boltzmann transport with three-phonon scattering and randomly sampled four-phonon processes, after a fit of force constants to given forces (18 atoms, 441 three-phonon q-points): 41 min on 32 vCPUs (Intel Xeon).", "Together these used 40 vCPU-hours."]}}